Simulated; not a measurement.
{"formula": "K2AgRhF6", "space_group": "Fm-3m", "property": "relaxed structure and formation energy", "method": {"name": "r²SCAN", "program": "dft", "known_error": "On oxides and halides in our tests, it missed measured formation enthalpies by 0.07 eV per atom and volumes by 1% on average. Its competing phases and elements may have used any of our builds. Put on one zero, their energies agreed within 0.13 meV per atom in nine of ten, but about one magnetic run in fifty ended in another state."}, "notes": ["A learned potential took the relaxation's first steps, and DFT finished it. No distortion of lower symmetry was looked for, except any that an order of spins or orbitals brings, so the crystal may be unstable against one.", "The hull is built from a list of measured and predicted phases of these elements, in the same method. Most of those were relaxed by a learned potential and then loosely by DFT, which in a few left the potential's cell as it was.", "In our tests the cohesive energies of 22 transition metals missed by 0.4 eV per atom on average, and a compound carries its elements' errors in proportion.", "The formation energy is relative to bcc K, fcc Ag, fcc Rh and F₂ molecules.", "The relaxed crystal is itself among the listed phases, one from the Materials Project.", "r²SCAN puts Cu's and Ag's filled d levels too high, so such a compound's gap is typically 1 to 2 eV too narrow, and can close."], "structure": {"cell": {"a": 8.597}, "sites": [["K", "8c", 0.25, 0.25, 0.25], ["Ag", "4a", 0, 0, 0], ["Rh", "4b", 0.5, 0.5, 0.5], ["F", "24e", 0.2689, 0, 0]], "relaxed_in": "r²SCAN", "before_relaxation": {"source": "a calculated one from the Materials Project", "space_group": "Fm-3m", "cell": {"a": 8.755}, "sites": [["K", "8c", 0.25, 0.25, 0.25], ["Ag", "4a", 0, 0, 0], ["Rh", "4b", 0.5, 0.5, 0.5], ["F", "24e", 0.2687, 0, 0]]}}, "values": {"formation_energy_eV_per_atom": -2.237, "energy_above_hull_meV_per_atom": 16, "cohesive_energy_eV_per_atom": 3.77, "band_gap_eV": 2.05, "gap_is_direct": false, "least_direct_gap_eV": 2.07, "density_g_per_cm3": 4.21, "volume_Å3_per_atom": 15.88, "magnetic_order": "none", "dimensions_of_bonding": 3, "is_polar": false, "nearest_neighbours_Å": {"Rh–F": 1.99, "Ag–F": 2.31, "K–F": 3.04}, "neighbours": {"K": "12 F at 3.04 Å [KF₁₂ cuboctahedron]", "Ag": "6 F at 2.31 Å [AgF₆ octahedron]", "Rh": "6 F at 1.99 Å [RhF₆ octahedron]", "F": "1 Rh at 1.99 Å, 1 Ag at 2.31 Å (Rh–F–Ag 180°) and 4 K at 3.04 Å"}, "shortest_distances_of_other_pairs_Å": {"K–Ag": 3.72, "K–Rh": 3.72}, "lowest_mixture_of_other_formulas": [{"formula": "K3RhF6", "space_group": "P2_1/c", "share_of_atoms": 0.667, "formation_energy_eV_per_atom": -2.639, "structure_is_by_analogy": true}, {"formula": "Ag3RhF6", "space_group": "P2_1/c", "share_of_atoms": 0.333, "formation_energy_eV_per_atom": -1.463, "structure_is_by_analogy": true}], "energy_above_that_mixture_meV_per_atom": 10}, "notes_on_the_results": {"notes": ["Through its 6 F, Ag shares corners with 6 Rh. Through its 6 F, Rh shares corners with 6 Ag. That count leaves out K.", "The crystal lies 16 meV per atom above another structure of this formula, one from our own calculations in space group P2_1/c. That structure has a formation energy of −2.253 eV per atom and 15.5 Å³ per atom, and is listed with 20 atoms in its primitive cell. On its own mesh of k-points, that structure's gap is 2.1 eV in r²SCAN.", "No moments survive from a start with parallel spins.", "The band gap is indirect, from Γ to X. The least direct gap lies at X."]}, "run_times": {"relaxation_and_ground_state": ["The learned potential PET-MAD, first guess at the structure, which DFT may not use (10 atoms): 11 s on 4 vCPUs (AMD EPYC).", "r²SCAN single point, 2 runs (10 atoms): 5 s (6×6×6 k-mesh) and 6 s (4×4×4 k-mesh, spin-polarised) on 4 vCPUs (Intel Xeon).", "r²SCAN relaxation (10 atoms, 4×4×4 k-mesh, 5 steps): 7 s on 4 vCPUs (Intel Xeon).", "r²SCAN single point with band energies, 2 runs (10 atoms, 4×4×4 k-mesh): 5 s (bands at 12 k-points) and 6 s (bands at 32 k-points) on 4 vCPUs (Intel Xeon).", "Together these used 2.7 vCPU-minutes."]}}